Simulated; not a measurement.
{"formula": "Rb4Cd3Cl10", "space_group": "I4/mmm", "property": "phonon spectrum", "method": {"name": "harmonic phonons by finite displacements in r²SCAN+rVV10", "program": "Our DFT code for the forces and phonopy 4.13 for the interpolation, with our own scripts for the force constants and sums", "known_error": "In our tests of r²SCAN, 11 of 136 crystals with a measured structure had an imaginary mode, and in 7 crystals whose lowest mode was at 20i to 73i cm⁻¹, VASP's lay within 9 cm⁻¹ of it."}, "notes": ["The force constants are from frozen waves at 4 distinct wavevectors, on a superlattice that is at least 10 Å across.", "The LO–TO splitting is from Born charges and ε∞ found by perturbation theory in our DFT code with r²SCAN.", "The optical frequencies at Γ are without the shift of the longitudinal modes.", "The zone's boundary is listed only where a wave doubles the cell.", "The dispersion's lines are in the reciprocal axes of the conventional cell, and run from Γ up to the wave that doubles the primitive cell. A point with * is interpolated, which is least sure for the lowest branches, and can make a real mode imaginary. At ζ = 0 the longitudinal modes have their shift for that direction.", "A negative frequency is an imaginary one.", "Wavevectors q are in the reciprocal axes of the conventional cell.", "The remaining notes are on the crystal's structure and ground state.", "The gap of a halide in r²SCAN+rVV10 is typically 25 to 35% too narrow, by our tests."], "caution": "Some of these results are doubtful; see the notes after them.", "structure": {"cell": {"a": 5.178, "c": 36.59}, "sites": [["Rb", "4e", 0, 0, 0.3006], ["Rb", "4e", 0, 0, 0.4316], ["Cd", "2a", 0, 0, 0], ["Cd", "4e", 0, 0, 0.1428], ["Cl", "4c", 0, 0.5, 0], ["Cl", "4e", 0, 0, 0.0707], ["Cl", "4e", 0, 0, 0.2127], ["Cl", "8g", 0, 0.5, 0.1384]], "relaxed_in": "r²SCAN+rVV10", "starting_structure": "a calculated one from the Alexandria database"}, "values": {"has_imaginary_modes": true, "most_imaginary_frequency_cm-1": -41, "most_imaginary_at": "q = (1/2, 1/2, 0)", "highest_frequency_cm-1": 311, "optical_frequencies_at_gamma_cm-1": [23, 23, 32, 32, 42, 42, 48, 48, 51, 51, 51, 51, 55, 58, 71, 71, 74, 74, 75, 75, 77, 77, 78, 81, 82, 82, 85, 85, 91, 91, 93, 93, 93, 93, 99, 111, 131, 138, 236, 239, 262, 262, 262, 262, 264, 264, 266, 269], "highest_longitudinal_frequency_at_gamma_cm-1": 292, "frequencies_at_zone_boundary_cm-1": {"q = (1/2, 1/2, 0)": [-41, -38, -36, -15, 11, 27, 27, 42, 44, 49, 49, 49, 50, 50, 53, 58, 59, 63, 66, 67, 74, 82, 83, 88, 95, 102, 104, 118, 118, 119, 124, 124, 126, 137, 137, 142, 142, 145, 145, 145, 145, 167, 174, 179, 179, 200, 224, 240, 296, 304, 311], "q = (1/2, 0, 1/2)": [-32, 28, 41, 41, 42, 42, 43, 45, 46, 47, 50, 50, 54, 57, 59, 64, 66, 68, 74, 74, 75, 80, 82, 85, 86, 87, 89, 94, 97, 98, 100, 100, 104, 111, 115, 121, 124, 129, 143, 148, 149, 171, 200, 224, 241, 261, 262, 263, 272, 284, 290], "q = (0, 0, 1)": [10, 10, 18, 18, 32, 34, 34, 39, 42, 42, 48, 48, 50, 50, 52, 52, 58, 67, 71, 71, 74, 74, 77, 77, 78, 79, 82, 82, 85, 85, 91, 91, 93, 93, 93, 93, 98, 102, 130, 133, 138, 242, 249, 262, 262, 262, 262, 264, 264, 271, 283]}, "dispersion_cm-1": {"(ζ, 0, 0)": {"ζ = 0": [0, 0, 0, 23, 23, 33, 33, 42, 42, 48, 51, 51, 51, 51, 54, 55, 58, 71, 72, 74, 74, 75, 75, 77, 77, 78, 81, 82, 85, 85, 87, 91, 91, 93, 93, 93, 99, 111, 131, 134, 138, 236, 239, 262, 262, 262, 263, 264, 266, 269, 292], "ζ = 1/2*": [-32, 28, 41, 41, 42, 42, 43, 45, 46, 47, 50, 50, 54, 57, 59, 63, 66, 68, 74, 74, 75, 80, 83, 85, 86, 87, 89, 94, 97, 98, 100, 100, 104, 111, 115, 121, 124, 129, 143, 148, 149, 171, 200, 224, 241, 261, 262, 263, 272, 285, 290], "ζ = 1": [10, 10, 18, 18, 32, 34, 34, 39, 42, 42, 48, 48, 50, 50, 52, 52, 58, 67, 71, 71, 74, 74, 77, 77, 78, 79, 82, 82, 85, 85, 91, 91, 93, 93, 93, 93, 98, 102, 130, 133, 138, 242, 249, 262, 262, 262, 262, 264, 264, 271, 283]}, "(ζ, ζ, 0)": {"ζ = 0": [0, 0, 0, 23, 23, 33, 33, 42, 42, 48, 51, 51, 51, 51, 54, 55, 58, 71, 72, 74, 74, 75, 75, 77, 77, 78, 81, 82, 85, 85, 87, 91, 91, 93, 93, 93, 99, 111, 131, 134, 138, 236, 239, 262, 262, 262, 263, 264, 266, 269, 292], "ζ = 1/4*": [30, 31, 33, 34, 39, 40, 44, 47, 47, 48, 48, 50, 52, 54, 55, 58, 60, 60, 68, 73, 74, 75, 79, 81, 90, 94, 98, 99, 99, 101, 102, 105, 106, 114, 114, 116, 118, 124, 130, 136, 138, 196, 211, 229, 231, 231, 233, 242, 296, 301, 306], "ζ = 1/2": [-41, -38, -36, -15, 11, 27, 27, 42, 44, 49, 49, 49, 50, 50, 53, 58, 59, 63, 66, 67, 74, 82, 83, 88, 95, 102, 104, 118, 118, 119, 124, 124, 126, 137, 137, 142, 142, 145, 145, 145, 145, 167, 174, 179, 179, 200, 224, 240, 296, 304, 311]}, "(0, 0, ζ)": {"ζ = 0": [0, 0, 0, 23, 23, 32, 32, 42, 42, 48, 48, 51, 51, 51, 51, 56, 58, 71, 71, 74, 74, 75, 77, 77, 77, 78, 81, 82, 82, 85, 85, 91, 91, 93, 93, 93, 93, 110, 130, 134, 138, 239, 253, 262, 262, 262, 262, 264, 264, 269, 283], "ζ = 1/2*": [6, 6, 18, 21, 21, 33, 33, 42, 42, 48, 48, 49, 50, 50, 52, 52, 60, 67, 71, 71, 74, 74, 77, 77, 78, 80, 82, 82, 85, 85, 89, 91, 91, 93, 93, 93, 93, 107, 130, 134, 138, 240, 251, 262, 262, 262, 262, 264, 264, 270, 283], "ζ = 1": [10, 10, 18, 18, 32, 34, 34, 39, 42, 42, 48, 48, 50, 50, 52, 52, 58, 67, 71, 71, 74, 74, 77, 77, 78, 79, 82, 82, 85, 85, 91, 91, 93, 93, 93, 93, 98, 102, 130, 133, 138, 242, 249, 262, 262, 262, 262, 264, 264, 271, 283]}}, "density_of_states": {"bin_width_cm-1": 20, "percent_of_modes": [1, 7, 21, 13, 14, 11, 9, 3, 1, 1, 3, 4, 4, 1, 4, 2], "percent_imaginary": 1.7}, "mean_frequency_cm-1": null, "zero_point_energy_meV_per_atom": null, "vibrational_entropy_J_per_K_mol_atoms": null, "isochoric_heat_capacity_J_per_K_mol_atoms": null}, "ground_state": {"method": "r²SCAN+rVV10", "program": "our DFT code", "energy_above_hull_meV_per_atom": 17, "magnetic_order": "none"}, "notes_on_the_results": {"notes": ["There are imaginary modes at 2 of the 4 wavevectors that were calculated. The lowest calculated mode is 41i cm⁻¹ at q = (1/2, 1/2, 0). It has 100% of its kinetic energy on Cl, and moves the atoms mostly perpendicular to c. Cl moves furthest. So the crystal would distort at 0 K, unless zero-point motion prevents it. Heat can make such a structure stable, which harmonic phonons can't show.", "The sums over the modes don't count as values, since they need every mode to be real. With every imaginary mode, which is 1.7% of all, taken as a real one of the same size, the sums over the zone give a mean frequency of 110 cm⁻¹, a zero-point energy of 20.5 meV per atom, and at 298 K an entropy of 46.7 and a heat capacity of 24.1 J/(K·mol of atoms). The lowest gap in the spectrum runs from 149 to 167 cm⁻¹."]}, "run_times": {"this_property": ["Our DFT code, r²SCAN+rVV10 single point (17 atoms, 72 k-points): 34 s on 4 vCPUs (Intel Xeon).", "Our DFT code, r²SCAN+rVV10 single point, 51 runs: from 13 s (17 atoms, 72 k-points) to 68 s (34 atoms, 36 k-points) on 16 vCPUs, summing to 31 min.", "Our DFT code, r²SCAN DFPT permittivity and Born charges with their ground state (17 atoms, 25 k-points, further k-points of its own for the field's response): 28 s on 16 vCPUs (Intel Xeon).", "phonopy, phonon spectrum and thermal properties from given force constants (17 atoms): 3 s on 4 vCPUs (AMD EPYC).", "phonopy, phonon density of states from given force constants (17 atoms): 2 s on 4 vCPUs (AMD EPYC).", "phonopy, phonon dispersion from given force constants (17 atoms): 1 s on 4 vCPUs (AMD EPYC).", "Together these used 8.5 vCPU-hours."]}}